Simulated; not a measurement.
{"material": "amorphous Ta₀.₆Hf₀.₄O₂.₃ on GaN", "family": "amorphous insulators on GaN and silicon carbide", "design": {"channel": "GaN", "host": "Ta", "guest": "Hf", "share": 0.4, "nitrogen": 0}, "what": "one periodic stack of amorphous Ta₀.₆Hf₀.₄O₂.₃ and GaN(0001), with two interfaces", "formula": "Ga120Hf12Ta18H18N120O78", "method": "Quenched from the melt with the learned potential PET-MAD, and partly relaxed in r²SCAN with the channel's inner planes held. The barriers use this stack's line-up, HSE06 edges for the channel, and dielectric-dependent PBE0 edges for the vibrating glass. The channel is two mirrored halves, whose backs are capped with hydrogen and face each other across a gap.", "check_against_measurements": {"summary": "Barriers for holes were compared with 18 photoemission values from three groups, mostly of simple oxides on GaN. A change of insulator within one group's values was 0.63 eV off, against 1.03 eV for predicting no change, but among the metal oxides alone it was hardly better than predicting no change. Barriers for electrons failed the same check (1.6 eV off, no better than no change), and oxynitrides, the interface's own dipole and the other properties are unchecked.", "properties": {"barrier for holes": {"bar": "missed, with an error in a change of 0.63 eV, where 0.5 was allowed and predicting no change gives 1.03", "least_change_taken_as_resolved": "0.65 eV"}}, "failed": {"barrier for electrons": "an error in a change of 1.63 eV, against a bar of 0.50 and 1.60 for predicting no change"}}, "known_limit": "Against 12 measured cases on GaN and SiC, ten of this method's conduction edges were within about 0.8 eV, as often high as low. MgO's was about 3 eV too low, and that of an oxide of Al and Ti 1.5 eV too high. So a change in the barrier for electrons between insulators was no better than predicting none.", "caveats": ["By our own rule, a cell is partly crystallised if its cations' strongest Bragg peak is over half a perfect crystal's. Glassy ones have 0.15 to 0.4 of it, and some lie between.", "The hybrid's gaps of these glasses can miss those of real films by about 2 eV either way. Silica's is 9.9 eV against a measured 8.9 (Afanas'ev and Stesmans, 2000), and MgO's barriers on GaN are 2.3 eV for holes and 0.1 for electrons, against a measured 1.2 and 2.8 (Supardan and colleagues, 2019)."], "against_photoemission": "This very pair wasn't compared. In the check's Ta₂O₅ on GaN, the insulator's conduction edge over the channel's valence edge is 0.78 eV above one group's measured value, and the barrier for holes is 0.44 eV above one group's measured value. This design may miss by another amount.", "quench_ps": 13.8, "partly_crystallised": false, "strongest_bragg_peak_of_the_cations": 0.232, "barriers_ev": {"electrons": 1.427, "holes": 1.051}, "r2scan_gap_at_one_k_point_ev": 2.251, "largest_force_left_ev_angstrom": 0.081, "structure_from_learned_potential": {"lattice_angstrom": [[9.567, 5.524, 0.0], [-9.567, 5.524, 0.0], [0.0, 0.0, 44.888]], "sites_fractional": [["Ga", 0.9997, 0.5012, 0.626], ["Ga", 0.1704, 0.8346, 0.6249], ["Ga", 0.0132, 0.0063, 0.6254], ["Ga", 0.1655, 0.3325, 0.6213], ["Ga", 0.3335, 0.67, 0.6264], ["Ga", 0.3418, 0.1744, 0.6233], ["Ga", 0.4991, 0.5052, 0.623], ["Ga", 0.6766, 0.8432, 0.6258], ["Ga", 0.5041, 0.0043, 0.627], ["Ga", 0.67, 0.3433, 0.6234], ["Ga", 0.836, 0.6739, 0.6269], ["Ga", 0.8381, 0.1744, 0.6277], ["N", 0.1674, 0.6667, 0.6111], ["N", 0.3387, 0.0033, 0.6114], ["N", 0.1733, 0.1684, 0.6092], ["N", 0.333, 0.5057, 0.6099], ["N", 0.5042, 0.8369, 0.6124], ["N", 0.5034, 0.3411, 0.6088], ["N", 0.6684, 0.6731, 0.6114], ["N", 0.8446, 0.0101, 0.6119], ["N", 0.6694, 0.172, 0.6124], ["N", 0.8374, 0.5095, 0.6109], ["N", 0.0052, 0.8366, 0.611], ["N", 0.9976, 0.3349, 0.6101], ["Ga", 0.1666, 0.666, 0.5676], ["Ga", 0.3343, 0.0001, 0.5676], ["Ga", 0.1671, 0.166, 0.5664], ["Ga", 0.3335, 0.5015, 0.5668], ["Ga", 0.5004, 0.8335, 0.5681], ["Ga", 0.5002, 0.3342, 0.5663], ["Ga", 0.6675, 0.6679, 0.5676], ["Ga", 0.8355, 0.0022, 0.568], ["Ga", 0.6671, 0.167, 0.568], ["Ga", 0.8345, 0.5021, 0.5676], ["Ga", 0.0006, 0.8335, 0.5676], ["Ga", 0.9983, 0.3332, 0.5671], ["N", 0.0, 0.5, 0.5529], ["N", 0.1667, 0.8333, 0.5529], ["N", 0.0, 0.0, 0.5529], ["N", 0.1667, 0.3333, 0.5529], ["N", 0.3333, 0.6667, 0.5529], ["N", 0.3333, 0.1667, 0.5529], ["N", 0.5, 0.5, 0.5529], ["N", 0.6667, 0.8333, 0.5529], ["N", 0.5, 0.0, 0.5529], ["N", 0.6667, 0.3333, 0.5529], ["N", 0.8333, 0.6667, 0.5529], ["N", 0.8333, 0.1667, 0.5529], ["Ga", 0.0, 0.5, 0.5093], ["Ga", 0.1667, 0.8333, 0.5093], ["Ga", 0.0, 0.0, 0.5093], ["Ga", 0.1667, 0.3333, 0.5093], ["Ga", 0.3333, 0.6667, 0.5093], ["Ga", 0.3333, 0.1667, 0.5093], ["Ga", 0.5, 0.5, 0.5093], ["Ga", 0.6667, 0.8333, 0.5093], ["Ga", 0.5, 0.0, 0.5093], ["Ga", 0.6667, 0.3333, 0.5093], ["Ga", 0.8333, 0.6667, 0.5093], ["Ga", 0.8333, 0.1667, 0.5093], ["N", 0.1667, 0.6667, 0.4951], ["N", 0.3333, 1.0, 0.4951], ["N", 0.1667, 0.1667, 0.4951], ["N", 0.3333, 0.5, 0.4951], ["N", 0.5, 0.8333, 0.4951], ["N", 0.5, 0.3333, 0.4951], ["N", 0.6667, 0.6667, 0.4951], ["N", 0.8333, 1.0, 0.4951], ["N", 0.6667, 0.1667, 0.4951], ["N", 0.8333, 0.5, 0.4951], ["N", 0.0, 0.8333, 0.4951], ["N", 1.0, 0.3333, 0.4951], ["Ga", 0.1667, 0.6667, 0.4515], ["Ga", 0.3333, 1.0, 0.4515], ["Ga", 0.1667, 0.1667, 0.4515], ["Ga", 0.3333, 0.5, 0.4515], ["Ga", 0.5, 0.8333, 0.4515], ["Ga", 0.5, 0.3333, 0.4515], ["Ga", 0.6667, 0.6667, 0.4515], ["Ga", 0.8333, 1.0, 0.4515], ["Ga", 0.6667, 0.1667, 0.4515], ["Ga", 0.8333, 0.5, 0.4515], ["Ga", 0.0, 0.8333, 0.4515], ["Ga", 1.0, 0.3333, 0.4515], ["N", 0.0, 0.5, 0.4372], ["N", 0.1667, 0.8333, 0.4372], ["N", 0.0, 0.0, 0.4372], ["N", 0.1667, 0.3333, 0.4372], ["N", 0.3333, 0.6667, 0.4372], ["N", 0.3333, 0.1667, 0.4372], ["N", 0.5, 0.5, 0.4372], ["N", 0.6667, 0.8333, 0.4372], ["N", 0.5, 0.0, 0.4372], ["N", 0.6667, 0.3333, 0.4372], ["N", 0.8333, 0.6667, 0.4372], ["N", 0.8333, 0.1667, 0.4372], ["Ga", 0.0, 0.5, 0.3936], ["Ga", 0.1667, 0.8333, 0.3936], ["Ga", 0.0, 0.0, 0.3936], ["Ga", 0.1667, 0.3333, 0.3936], ["Ga", 0.3333, 0.6667, 0.3936], ["Ga", 0.3333, 0.1667, 0.3936], ["Ga", 0.5, 0.5, 0.3936], ["Ga", 0.6667, 0.8333, 0.3936], ["Ga", 0.5, 0.0, 0.3936], ["Ga", 0.6667, 0.3333, 0.3936], ["Ga", 0.8333, 0.6667, 0.3936], ["Ga", 0.8333, 0.1667, 0.3936], ["N", 0.1667, 0.6667, 0.3794], ["N", 0.3333, 1.0, 0.3794], ["N", 0.1667, 0.1667, 0.3794], ["N", 0.3333, 0.5, 0.3794], ["N", 0.5, 0.8333, 0.3794], ["N", 0.5, 0.3333, 0.3794], ["N", 0.6667, 0.6667, 0.3794], ["N", 0.8333, 1.0, 0.3794], ["N", 0.6667, 0.1667, 0.3794], ["N", 0.8333, 0.5, 0.3794], ["N", 0.0, 0.8333, 0.3794], ["N", 1.0, 0.3333, 0.3794], ["H", 0.3333, 1.0, 0.3566], ["H", 0.1667, 0.1667, 0.3566], ["H", 0.3333, 0.5, 0.3566], ["H", 0.5, 0.8333, 0.3566], ["H", 0.6667, 0.6667, 0.3566], ["H", 0.6667, 0.1667, 0.3566], ["H", 0.8333, 0.5, 0.3566], ["H", 0.0, 0.8333, 0.3566], ["H", 1.0, 0.3333, 0.3566], ["Ga", 0.9948, 0.4954, 0.9997], ["Ga", 0.1628, 0.8295, 0.0029], ["Ga", 0.0005, 0.9979, 0.9958], ["Ga", 0.1617, 0.3328, 0.0014], ["Ga", 0.33, 0.6636, 0.0009], ["Ga", 0.3309, 0.163, 0.0018], ["Ga", 0.4949, 0.4935, 0.0007], ["Ga", 0.6624, 0.8272, 0.0007], ["Ga", 0.4981, 0.9985, 0.0039], ["Ga", 0.6632, 0.3296, 0.9988], ["Ga", 0.8262, 0.6633, 0.9988], ["Ga", 0.8312, 0.1649, 0.9999], ["N", 0.1618, 0.6605, 0.0144], ["N", 0.3292, 0.9975, 0.0166], ["N", 0.163, 0.1644, 0.0133], ["N", 0.3313, 0.4979, 0.0145], ["N", 0.4974, 0.8292, 0.0148], ["N", 0.4985, 0.3293, 0.0148], ["N", 0.6612, 0.6604, 0.0148], ["N", 0.8324, 0.9966, 0.0122], ["N", 0.6672, 0.1675, 0.0145], ["N", 0.8289, 0.4979, 0.0134], ["N", 0.9933, 0.8301, 0.0133], ["N", 0.9944, 0.3311, 0.0155], ["Ga", 0.1658, 0.6652, 0.058], ["Ga", 0.3328, 0.0001, 0.0591], ["Ga", 0.1656, 0.1658, 0.0573], ["Ga", 0.3334, 0.4997, 0.058], ["Ga", 0.4999, 0.8323, 0.0583], ["Ga", 0.5005, 0.3329, 0.058], ["Ga", 0.6663, 0.6655, 0.0579], ["Ga", 0.8341, 0.9999, 0.0568], ["Ga", 0.6679, 0.1681, 0.058], ["Ga", 0.8328, 0.4999, 0.0572], ["Ga", 0.9982, 0.8332, 0.0572], ["Ga", 0.9991, 0.3334, 0.0582], ["N", 0.0, 0.5, 0.0721], ["N", 0.1667, 0.8333, 0.0721], ["N", 0.0, 0.0, 0.0721], ["N", 0.1667, 0.3333, 0.0721], ["N", 0.3333, 0.6667, 0.0721], ["N", 0.3333, 0.1667, 0.0721], ["N", 0.5, 0.5, 0.0721], ["N", 0.6667, 0.8333, 0.0721], ["N", 0.5, 0.0, 0.0721], ["N", 0.6667, 0.3333, 0.0721], ["N", 0.8333, 0.6667, 0.0721], ["N", 0.8333, 0.1667, 0.0721], ["Ga", 0.0, 0.5, 0.1157], ["Ga", 0.1667, 0.8333, 0.1157], ["Ga", 0.0, 0.0, 0.1157], ["Ga", 0.1667, 0.3333, 0.1157], ["Ga", 0.3333, 0.6667, 0.1157], ["Ga", 0.3333, 0.1667, 0.1157], ["Ga", 0.5, 0.5, 0.1157], ["Ga", 0.6667, 0.8333, 0.1157], ["Ga", 0.5, 0.0, 0.1157], ["Ga", 0.6667, 0.3333, 0.1157], ["Ga", 0.8333, 0.6667, 0.1157], ["Ga", 0.8333, 0.1667, 0.1157], ["N", 0.1667, 0.6667, 0.13], ["N", 0.3333, 1.0, 0.13], ["N", 0.1667, 0.1667, 0.13], ["N", 0.3333, 0.5, 0.13], ["N", 0.5, 0.8333, 0.13], ["N", 0.5, 0.3333, 0.13], ["N", 0.6667, 0.6667, 0.13], ["N", 0.8333, 1.0, 0.13], ["N", 0.6667, 0.1667, 0.13], ["N", 0.8333, 0.5, 0.13], ["N", 0.0, 0.8333, 0.13], ["N", 1.0, 0.3333, 0.13], ["Ga", 0.1667, 0.6667, 0.1736], ["Ga", 0.3333, 1.0, 0.1736], ["Ga", 0.1667, 0.1667, 0.1736], ["Ga", 0.3333, 0.5, 0.1736], ["Ga", 0.5, 0.8333, 0.1736], ["Ga", 0.5, 0.3333, 0.1736], ["Ga", 0.6667, 0.6667, 0.1736], ["Ga", 0.8333, 1.0, 0.1736], ["Ga", 0.6667, 0.1667, 0.1736], ["Ga", 0.8333, 0.5, 0.1736], ["Ga", 0.0, 0.8333, 0.1736], ["Ga", 1.0, 0.3333, 0.1736], ["N", 0.0, 0.5, 0.1878], ["N", 0.1667, 0.8333, 0.1878], ["N", 0.0, 0.0, 0.1878], ["N", 0.1667, 0.3333, 0.1878], ["N", 0.3333, 0.6667, 0.1878], ["N", 0.3333, 0.1667, 0.1878], ["N", 0.5, 0.5, 0.1878], ["N", 0.6667, 0.8333, 0.1878], ["N", 0.5, 0.0, 0.1878], ["N", 0.6667, 0.3333, 0.1878], ["N", 0.8333, 0.6667, 0.1878], ["N", 0.8333, 0.1667, 0.1878], ["Ga", 0.0, 0.5, 0.2314], ["Ga", 0.1667, 0.8333, 0.2314], ["Ga", 0.0, 0.0, 0.2314], ["Ga", 0.1667, 0.3333, 0.2314], ["Ga", 0.3333, 0.6667, 0.2314], ["Ga", 0.3333, 0.1667, 0.2314], ["Ga", 0.5, 0.5, 0.2314], ["Ga", 0.6667, 0.8333, 0.2314], ["Ga", 0.5, 0.0, 0.2314], ["Ga", 0.6667, 0.3333, 0.2314], ["Ga", 0.8333, 0.6667, 0.2314], ["Ga", 0.8333, 0.1667, 0.2314], ["N", 0.1667, 0.6667, 0.2457], ["N", 0.3333, 1.0, 0.2457], ["N", 0.1667, 0.1667, 0.2457], ["N", 0.3333, 0.5, 0.2457], ["N", 0.5, 0.8333, 0.2457], ["N", 0.5, 0.3333, 0.2457], ["N", 0.6667, 0.6667, 0.2457], ["N", 0.8333, 1.0, 0.2457], ["N", 0.6667, 0.1667, 0.2457], ["N", 0.8333, 0.5, 0.2457], ["N", 0.0, 0.8333, 0.2457], ["N", 1.0, 0.3333, 0.2457], ["H", 0.3333, 1.0, 0.2684], ["H", 0.1667, 0.1667, 0.2684], ["H", 0.3333, 0.5, 0.2684], ["H", 0.5, 0.8333, 0.2684], ["H", 0.6667, 0.6667, 0.2684], ["H", 0.6667, 0.1667, 0.2684], ["H", 0.8333, 0.5, 0.2684], ["H", 0.0, 0.8333, 0.2684], ["H", 1.0, 0.3333, 0.2684], ["O", 0.1325, 0.3548, 0.9623], ["O", 0.8085, 0.461, 0.7148], ["O", 0.6472, 0.7829, 0.9607], ["O", 0.7905, 0.5198, 0.775], ["O", 0.3106, 0.9883, 0.7124], ["O", 0.1815, 0.1612, 0.8113], ["O", 0.0152, 0.1878, 0.9122], ["Ta", 0.3846, 0.0091, 0.8758], ["Hf", 0.5559, 0.7191, 0.7359], ["O", 0.322, 0.6596, 0.6688], ["Ta", 0.1503, 0.9688, 0.8219], ["O", 0.5193, 0.7732, 0.775], ["Ta", 0.3084, 0.8159, 0.6955], ["O", 0.0223, 0.9999, 0.9552], ["O", 0.0247, 0.9315, 0.7895], ["O", 0.2888, 0.1404, 0.7572], ["O", 0.6735, 0.0666, 0.799], ["O", 0.4954, 0.8517, 0.7136], ["O", 0.6046, 0.5424, 0.7164], ["O", 0.911, 0.7581, 0.7256], ["O", 0.3528, 0.3202, 0.9053], ["Hf", 0.8852, 0.872, 0.6936], ["O", 0.8114, 0.1733, 0.6704], ["Ta", 0.5189, 0.3736, 0.6885], ["O", 0.1944, 0.4538, 0.9078], ["O", 0.966, 0.4799, 0.9579], ["O", 0.2503, 0.8946, 0.804], ["O", 0.4956, 0.6607, 0.91], ["Ta", 0.4419, 0.1242, 0.7494], ["O", 0.4896, 0.0051, 0.9639], ["Ta", 0.1915, 0.2923, 0.8866], ["O", 0.9572, 0.4, 0.752], ["O", 0.9269, 0.1441, 0.7735], ["O", 0.0547, 0.0065, 0.667], ["O", 0.6926, 0.5854, 0.8213], ["O", 0.1979, 0.8252, 0.6653], ["O", 0.7962, 0.6432, 0.9574], ["Ta", 0.3393, 0.9769, 0.941], ["O", 0.9233, 0.6656, 0.9027], ["Hf", 0.9026, 0.3539, 0.7006], ["Hf", 0.2202, 0.104, 0.6974], ["O", 0.7378, 0.8931, 0.7194], ["O", 0.8467, 0.1891, 0.9588], ["O", 0.6403, 0.4914, 0.9138], ["O", 0.6542, 0.3408, 0.9563], ["O", 0.2326, 0.6408, 0.7857], ["O", 0.1543, 0.3125, 0.661], ["O", 0.6004, 0.2396, 0.7738], ["O", 0.7403, 0.1523, 0.7247], ["O", 0.1141, 0.1029, 0.8766], ["O", 0.048, 0.0443, 0.7236], ["Ta", 0.8502, 0.353, 0.8557], ["O", 0.3534, 0.1598, 0.9601], ["O", 0.4678, 0.8408, 0.8279], ["O", 0.1985, 0.685, 0.7231], ["Ta", 0.9902, 0.3205, 0.9358], ["O", 0.5603, 0.0512, 0.8652], ["Hf", 0.2791, 0.4618, 0.687], ["Ta", 0.777, 0.5816, 0.7376], ["O", 0.8773, 0.372, 0.9037], ["O", 0.687, 0.358, 0.8538], ["O", 0.8321, 0.3457, 0.8116], ["O", 0.1884, 0.8472, 0.9628], ["O", 0.2305, 0.3705, 0.8484], ["O", 0.4491, 0.1422, 0.9109], ["O", 0.0366, 0.8369, 0.8505], ["Ta", 0.6257, 0.6932, 0.8054], ["O", 0.4656, 0.4914, 0.6644], ["O", 0.4365, 0.5657, 0.8146], ["O", 0.266, 0.8234, 0.8627], ["O", 0.8091, 0.8315, 0.9089], ["O", 0.3607, 0.5657, 0.7288], ["Ta", 0.0752, 0.7105, 0.8764], ["O", 0.3212, 0.6559, 0.9594], ["O", 0.4324, 0.9561, 0.761], ["O", 0.4774, 0.4567, 0.9596], ["Hf", 0.0792, 0.108, 0.7675], ["O", 0.9714, 0.4684, 0.6655], ["Ta", 0.6652, 0.6859, 0.9295], ["O", 0.3914, 0.8668, 0.9143], ["Hf", 0.6687, 0.3974, 0.8083], ["O", 0.8426, 0.1803, 0.8552], ["O", 0.2111, 0.3627, 0.7747], ["Hf", 0.0175, 0.9737, 0.9127], ["O", 0.1514, 0.6522, 0.9078], ["Hf", 0.1662, 0.5084, 0.7506], ["Ta", 0.3763, 0.8213, 0.7928], ["O", 0.7228, 0.8515, 0.829], ["O", 0.6808, 0.68, 0.765], ["Hf", 0.6736, 0.0004, 0.8374], ["O", 0.8348, 0.7207, 0.6657], ["O", 0.6508, 0.3793, 0.6628], ["O", 0.3696, 0.1952, 0.6641], ["O", 0.1824, 0.9341, 0.9068], ["Hf", 0.8017, 0.2213, 0.7714], ["Ta", 0.4874, 0.325, 0.9339], ["Ta", 0.6703, 0.0028, 0.694], ["O", 0.4614, 0.3407, 0.8053], ["Hf", 0.8291, 0.5027, 0.9303], ["O", 0.3213, 0.311, 0.707], ["Ta", 0.3224, 0.6609, 0.9195], ["Ta", 0.3095, 0.3665, 0.8098], ["O", 0.7225, 0.8973, 0.6663], ["O", 0.5242, 0.2445, 0.7163], ["O", 0.1005, 0.3977, 0.7106], ["O", 0.3238, 0.0868, 0.8474], ["O", 0.5146, 0.9842, 0.6689], ["O", 0.0055, 0.5442, 0.8543]]}, "structure_after_r2scan": {"lattice_angstrom": [[9.567, 5.524, 0.0], [-9.567, 5.524, 0.0], [0.0, 0.0, 44.888]], "sites_fractional": [["Ga", 0.999, 0.4984, 0.6261], ["Ga", 0.1697, 0.8316, 0.6249], ["Ga", 0.0132, 0.0037, 0.6254], ["Ga", 0.1647, 0.3297, 0.6213], ["Ga", 0.333, 0.6667, 0.626], ["Ga", 0.3412, 0.1713, 0.6232], ["Ga", 0.4989, 0.5024, 0.6231], ["Ga", 0.6764, 0.8407, 0.6253], ["Ga", 0.5036, 0.0014, 0.6267], ["Ga", 0.6696, 0.3401, 0.6234], ["Ga", 0.8359, 0.6712, 0.6266], ["Ga", 0.8376, 0.1714, 0.6275], ["N", 0.1669, 0.6639, 0.611], ["N", 0.3382, 0.0005, 0.6113], ["N", 0.1732, 0.1659, 0.6092], ["N", 0.3328, 0.5027, 0.6099], ["N", 0.5039, 0.8343, 0.6122], ["N", 0.5031, 0.3387, 0.6089], ["N", 0.668, 0.6704, 0.6113], ["N", 0.8449, 0.0079, 0.6118], ["N", 0.669, 0.1692, 0.6122], ["N", 0.8368, 0.5065, 0.6109], ["N", 0.005, 0.8343, 0.6109], ["N", 0.9972, 0.3325, 0.6101], ["Ga", 0.1664, 0.6656, 0.5676], ["Ga", 0.3341, 0.9997, 0.5676], ["Ga", 0.1671, 0.1657, 0.5665], ["Ga", 0.3334, 0.5011, 0.5668], ["Ga", 0.5003, 0.8332, 0.568], ["Ga", 0.5003, 0.334, 0.5663], ["Ga", 0.6674, 0.6675, 0.5676], ["Ga", 0.8358, 0.0021, 0.5679], ["Ga", 0.6671, 0.1666, 0.568], ["Ga", 0.8345, 0.5018, 0.5676], ["Ga", 0.0006, 0.8333, 0.5676], ["Ga", 0.9983, 0.333, 0.5672], ["N", 0.0, 0.5, 0.5529], ["N", 0.1667, 0.8333, 0.5529], ["N", 0.0, 0.0, 0.5529], ["N", 0.1667, 0.3333, 0.5529], ["N", 0.3333, 0.6667, 0.5529], ["N", 0.3333, 0.1667, 0.5529], ["N", 0.5, 0.5, 0.5529], ["N", 0.6667, 0.8333, 0.5529], ["N", 0.5, 0.0, 0.5529], ["N", 0.6667, 0.3333, 0.5529], ["N", 0.8333, 0.6667, 0.5529], ["N", 0.8333, 0.1667, 0.5529], ["Ga", 0.0, 0.5, 0.5093], ["Ga", 0.1667, 0.8333, 0.5093], ["Ga", 0.0, 0.0, 0.5093], ["Ga", 0.1667, 0.3333, 0.5093], ["Ga", 0.3333, 0.6667, 0.5093], ["Ga", 0.3333, 0.1667, 0.5093], ["Ga", 0.5, 0.5, 0.5093], ["Ga", 0.6667, 0.8333, 0.5093], ["Ga", 0.5, 0.0, 0.5093], ["Ga", 0.6667, 0.3333, 0.5093], ["Ga", 0.8333, 0.6667, 0.5093], ["Ga", 0.8333, 0.1667, 0.5093], ["N", 0.1667, 0.6667, 0.4951], ["N", 0.3333, 1.0, 0.4951], ["N", 0.1667, 0.1667, 0.4951], ["N", 0.3333, 0.5, 0.4951], ["N", 0.5, 0.8333, 0.4951], ["N", 0.5, 0.3333, 0.4951], ["N", 0.6667, 0.6667, 0.4951], ["N", 0.8333, 1.0, 0.4951], ["N", 0.6667, 0.1667, 0.4951], ["N", 0.8333, 0.5, 0.4951], ["N", 0.0, 0.8333, 0.4951], ["N", 1.0, 0.3333, 0.4951], ["Ga", 0.1667, 0.6667, 0.4515], ["Ga", 0.3333, 1.0, 0.4515], ["Ga", 0.1667, 0.1667, 0.4515], ["Ga", 0.3333, 0.5, 0.4515], ["Ga", 0.5, 0.8333, 0.4515], ["Ga", 0.5, 0.3333, 0.4515], ["Ga", 0.6667, 0.6667, 0.4515], ["Ga", 0.8333, 1.0, 0.4515], ["Ga", 0.6667, 0.1667, 0.4515], ["Ga", 0.8333, 0.5, 0.4515], ["Ga", 0.0, 0.8333, 0.4515], ["Ga", 1.0, 0.3333, 0.4515], ["N", 0.0, 0.5, 0.4372], ["N", 0.1667, 0.8333, 0.4372], ["N", 0.0, 0.0, 0.4372], ["N", 0.1667, 0.3333, 0.4372], ["N", 0.3333, 0.6667, 0.4372], ["N", 0.3333, 0.1667, 0.4372], ["N", 0.5, 0.5, 0.4372], ["N", 0.6667, 0.8333, 0.4372], ["N", 0.5, 0.0, 0.4372], ["N", 0.6667, 0.3333, 0.4372], ["N", 0.8333, 0.6667, 0.4372], ["N", 0.8333, 0.1667, 0.4372], ["Ga", 0.0, 0.5, 0.3936], ["Ga", 0.1667, 0.8333, 0.3936], ["Ga", 0.0, 0.0, 0.3936], ["Ga", 0.1667, 0.3333, 0.3936], ["Ga", 0.3333, 0.6667, 0.3936], ["Ga", 0.3333, 0.1667, 0.3936], ["Ga", 0.5, 0.5, 0.3936], ["Ga", 0.6667, 0.8333, 0.3936], ["Ga", 0.5, 0.0, 0.3936], ["Ga", 0.6667, 0.3333, 0.3936], ["Ga", 0.8333, 0.6667, 0.3936], ["Ga", 0.8333, 0.1667, 0.3936], ["N", 0.1667, 0.6667, 0.3794], ["N", 0.3333, 1.0, 0.3794], ["N", 0.1667, 0.1667, 0.3794], ["N", 0.3333, 0.5, 0.3794], ["N", 0.5, 0.8333, 0.3794], ["N", 0.5, 0.3333, 0.3794], ["N", 0.6667, 0.6667, 0.3794], ["N", 0.8333, 1.0, 0.3794], ["N", 0.6667, 0.1667, 0.3794], ["N", 0.8333, 0.5, 0.3794], ["N", 0.0, 0.8333, 0.3794], ["N", 1.0, 0.3333, 0.3794], ["H", 0.3333, 1.0, 0.3566], ["H", 0.1667, 0.1667, 0.3566], ["H", 0.3333, 0.5, 0.3566], ["H", 0.5, 0.8333, 0.3566], ["H", 0.6667, 0.6667, 0.3566], ["H", 0.6667, 0.1667, 0.3566], ["H", 0.8333, 0.5, 0.3566], ["H", 0.0, 0.8333, 0.3566], ["H", 1.0, 0.3333, 0.3566], ["Ga", 0.9951, 0.4985, 0.0004], ["Ga", 0.1654, 0.8333, 0.0017], ["Ga", 1.0, 0.9973, 0.9968], ["Ga", 0.1605, 0.3332, 0.999], ["Ga", 0.3314, 0.6652, 0.0005], ["Ga", 0.3329, 0.165, 0.0012], ["Ga", 0.4959, 0.4956, 0.0001], ["Ga", 0.6626, 0.8287, 0.001], ["Ga", 0.4997, 0.9994, 0.0043], ["Ga", 0.6644, 0.3324, 0.9986], ["Ga", 0.8272, 0.6658, 0.9997], ["Ga", 0.8295, 0.1644, 0.9999], ["N", 0.1635, 0.6638, 0.014], ["N", 0.3311, 0.9997, 0.0163], ["N", 0.1645, 0.1667, 0.0126], ["N", 0.3297, 0.497, 0.0137], ["N", 0.4975, 0.8298, 0.0153], ["N", 0.4995, 0.3316, 0.0146], ["N", 0.6613, 0.6614, 0.0151], ["N", 0.8328, 0.9981, 0.0127], ["N", 0.6677, 0.1696, 0.0147], ["N", 0.8295, 0.4997, 0.0138], ["N", 0.9961, 0.831, 0.0138], ["N", 0.995, 0.3322, 0.0147], ["Ga", 0.1661, 0.6661, 0.0578], ["Ga", 0.3327, 0.0003, 0.0589], ["Ga", 0.166, 0.1666, 0.0569], ["Ga", 0.3329, 0.4992, 0.0574], ["Ga", 0.4997, 0.8322, 0.0584], ["Ga", 0.5006, 0.3333, 0.0578], ["Ga", 0.6661, 0.6655, 0.058], ["Ga", 0.834, 0.0, 0.057], ["Ga", 0.6679, 0.1686, 0.058], ["Ga", 0.8325, 0.5, 0.0574], ["Ga", 0.9989, 0.8332, 0.0574], ["Ga", 0.9995, 0.3333, 0.0578], ["N", 0.0, 0.5, 0.0721], ["N", 0.1667, 0.8333, 0.0721], ["N", 0.0, 0.0, 0.0721], ["N", 0.1667, 0.3333, 0.0721], ["N", 0.3333, 0.6667, 0.0721], ["N", 0.3333, 0.1667, 0.0721], ["N", 0.5, 0.5, 0.0721], ["N", 0.6667, 0.8333, 0.0721], ["N", 0.5, 0.0, 0.0721], ["N", 0.6667, 0.3333, 0.0721], ["N", 0.8333, 0.6667, 0.0721], ["N", 0.8333, 0.1667, 0.0721], ["Ga", 0.0, 0.5, 0.1157], ["Ga", 0.1667, 0.8333, 0.1157], ["Ga", 0.0, 0.0, 0.1157], ["Ga", 0.1667, 0.3333, 0.1157], ["Ga", 0.3333, 0.6667, 0.1157], ["Ga", 0.3333, 0.1667, 0.1157], ["Ga", 0.5, 0.5, 0.1157], ["Ga", 0.6667, 0.8333, 0.1157], ["Ga", 0.5, 0.0, 0.1157], ["Ga", 0.6667, 0.3333, 0.1157], ["Ga", 0.8333, 0.6667, 0.1157], ["Ga", 0.8333, 0.1667, 0.1157], ["N", 0.1667, 0.6667, 0.13], ["N", 0.3333, 1.0, 0.13], ["N", 0.1667, 0.1667, 0.13], ["N", 0.3333, 0.5, 0.13], ["N", 0.5, 0.8333, 0.13], ["N", 0.5, 0.3333, 0.13], ["N", 0.6667, 0.6667, 0.13], ["N", 0.8333, 1.0, 0.13], ["N", 0.6667, 0.1667, 0.13], ["N", 0.8333, 0.5, 0.13], ["N", 0.0, 0.8333, 0.13], ["N", 1.0, 0.3333, 0.13], ["Ga", 0.1667, 0.6667, 0.1736], ["Ga", 0.3333, 1.0, 0.1736], ["Ga", 0.1667, 0.1667, 0.1736], ["Ga", 0.3333, 0.5, 0.1736], ["Ga", 0.5, 0.8333, 0.1736], ["Ga", 0.5, 0.3333, 0.1736], ["Ga", 0.6667, 0.6667, 0.1736], ["Ga", 0.8333, 1.0, 0.1736], ["Ga", 0.6667, 0.1667, 0.1736], ["Ga", 0.8333, 0.5, 0.1736], ["Ga", 0.0, 0.8333, 0.1736], ["Ga", 1.0, 0.3333, 0.1736], ["N", 0.0, 0.5, 0.1878], ["N", 0.1667, 0.8333, 0.1878], ["N", 0.0, 0.0, 0.1878], ["N", 0.1667, 0.3333, 0.1878], ["N", 0.3333, 0.6667, 0.1878], ["N", 0.3333, 0.1667, 0.1878], ["N", 0.5, 0.5, 0.1878], ["N", 0.6667, 0.8333, 0.1878], ["N", 0.5, 0.0, 0.1878], ["N", 0.6667, 0.3333, 0.1878], ["N", 0.8333, 0.6667, 0.1878], ["N", 0.8333, 0.1667, 0.1878], ["Ga", 0.0, 0.5, 0.2314], ["Ga", 0.1667, 0.8333, 0.2314], ["Ga", 0.0, 0.0, 0.2314], ["Ga", 0.1667, 0.3333, 0.2314], ["Ga", 0.3333, 0.6667, 0.2314], ["Ga", 0.3333, 0.1667, 0.2314], ["Ga", 0.5, 0.5, 0.2314], ["Ga", 0.6667, 0.8333, 0.2314], ["Ga", 0.5, 0.0, 0.2314], ["Ga", 0.6667, 0.3333, 0.2314], ["Ga", 0.8333, 0.6667, 0.2314], ["Ga", 0.8333, 0.1667, 0.2314], ["N", 0.1667, 0.6667, 0.2457], ["N", 0.3333, 1.0, 0.2457], ["N", 0.1667, 0.1667, 0.2457], ["N", 0.3333, 0.5, 0.2457], ["N", 0.5, 0.8333, 0.2457], ["N", 0.5, 0.3333, 0.2457], ["N", 0.6667, 0.6667, 0.2457], ["N", 0.8333, 1.0, 0.2457], ["N", 0.6667, 0.1667, 0.2457], ["N", 0.8333, 0.5, 0.2457], ["N", 0.0, 0.8333, 0.2457], ["N", 1.0, 0.3333, 0.2457], ["H", 0.3333, 1.0, 0.2684], ["H", 0.1667, 0.1667, 0.2684], ["H", 0.3333, 0.5, 0.2684], ["H", 0.5, 0.8333, 0.2684], ["H", 0.6667, 0.6667, 0.2684], ["H", 0.6667, 0.1667, 0.2684], ["H", 0.8333, 0.5, 0.2684], ["H", 0.0, 0.8333, 0.2684], ["H", 1.0, 0.3333, 0.2684], ["O", 0.1205, 0.3427, 0.9593], ["O", 0.8045, 0.4524, 0.7151], ["O", 0.6453, 0.7865, 0.9615], ["O", 0.7869, 0.5101, 0.7753], ["O", 0.3096, 0.9779, 0.7121], ["O", 0.1661, 0.1392, 0.8097], ["O", 0.0048, 0.2558, 0.9019], ["Ta", 0.3753, 0.0059, 0.8749], ["Hf", 0.5535, 0.7061, 0.7348], ["O", 0.3196, 0.651, 0.6682], ["Ta", 0.141, 0.951, 0.8194], ["O", 0.5141, 0.7597, 0.7738], ["Ta", 0.305, 0.8047, 0.6952], ["O", 0.0166, 0.9881, 0.9567], ["O", 0.0153, 0.9099, 0.7872], ["O", 0.2806, 0.1269, 0.7557], ["O", 0.6659, 0.0537, 0.7987], ["O", 0.4921, 0.8369, 0.7119], ["O", 0.6032, 0.5343, 0.7162], ["O", 0.9093, 0.75, 0.7256], ["O", 0.3569, 0.3133, 0.9058], ["Hf", 0.8852, 0.865, 0.6935], ["O", 0.8095, 0.1669, 0.6701], ["Ta", 0.5174, 0.3655, 0.6885], ["O", 0.2476, 0.4743, 0.9057], ["O", 0.9648, 0.4843, 0.9584], ["O", 0.2579, 0.8937, 0.8029], ["O", 0.5114, 0.679, 0.9084], ["Ta", 0.435, 0.1103, 0.749], ["O", 0.5008, 0.0027, 0.9641], ["Ta", 0.1866, 0.2896, 0.889], ["O", 0.9527, 0.3864, 0.7522], ["O", 0.9142, 0.1251, 0.7724], ["O", 0.0557, 0.9995, 0.6667], ["O", 0.6751, 0.5695, 0.8204], ["O", 0.196, 0.8174, 0.665], ["O", 0.8024, 0.6533, 0.9584], ["Ta", 0.3572, 0.9811, 0.9403], ["O", 0.9507, 0.6961, 0.9063], ["Hf", 0.8991, 0.3459, 0.7001], ["Hf", 0.2205, 0.0966, 0.6974], ["O", 0.7346, 0.8825, 0.7189], ["O", 0.8312, 0.1785, 0.9583], ["O", 0.6467, 0.4983, 0.9136], ["O", 0.6618, 0.3491, 0.9567], ["O", 0.2272, 0.6334, 0.7846], ["O", 0.1513, 0.3058, 0.6607], ["O", 0.5948, 0.228, 0.7733], ["O", 0.7338, 0.141, 0.7245], ["O", 0.0952, 0.0916, 0.8932], ["O", 0.0448, 0.0358, 0.7225], ["Ta", 0.838, 0.3432, 0.8557], ["O", 0.3645, 0.1641, 0.96], ["O", 0.4641, 0.8187, 0.827], ["O", 0.1944, 0.6731, 0.7223], ["Ta", 0.9685, 0.3223, 0.9369], ["O", 0.5444, 0.0426, 0.8607], ["Hf", 0.2764, 0.4538, 0.6868], ["Ta", 0.7751, 0.5745, 0.7381], ["O", 0.8564, 0.3791, 0.9046], ["O", 0.6757, 0.3493, 0.8531], ["O", 0.8252, 0.3359, 0.8118], ["O", 0.1955, 0.8596, 0.9616], ["O", 0.219, 0.3356, 0.8489], ["O", 0.4584, 0.142, 0.9106], ["O", 0.0354, 0.8254, 0.8499], ["Ta", 0.6124, 0.6817, 0.805], ["O", 0.465, 0.4851, 0.6644], ["O", 0.4203, 0.5453, 0.8134], ["O", 0.2684, 0.8149, 0.8612], ["O", 0.8058, 0.8264, 0.9098], ["O", 0.3566, 0.5534, 0.7288], ["Ta", 0.0841, 0.705, 0.8761], ["O", 0.3264, 0.6573, 0.9595], ["O", 0.4325, 0.9437, 0.7594], ["O", 0.484, 0.4645, 0.9588], ["Hf", 0.0679, 0.0913, 0.7667], ["O", 0.9687, 0.4614, 0.6655], ["Ta", 0.661, 0.687, 0.9304], ["O", 0.4022, 0.8696, 0.9134], ["Hf", 0.6597, 0.3859, 0.8077], ["O", 0.8244, 0.1687, 0.8554], ["O", 0.1994, 0.3446, 0.7743], ["Hf", 0.0163, 0.9199, 0.9174], ["O", 0.155, 0.6409, 0.9073], ["Hf", 0.1618, 0.494, 0.7507], ["Ta", 0.3756, 0.8103, 0.7919], ["O", 0.7197, 0.8405, 0.8278], ["O", 0.674, 0.6675, 0.765], ["Hf", 0.6657, 0.987, 0.8369], ["O", 0.8343, 0.7143, 0.6656], ["O", 0.6491, 0.37, 0.6629], ["O", 0.3679, 0.1883, 0.664], ["O", 0.2028, 0.9246, 0.9051], ["Hf", 0.7942, 0.2091, 0.7708], ["Ta", 0.4902, 0.3269, 0.9333], ["Ta", 0.667, 0.9934, 0.6934], ["O", 0.4491, 0.3205, 0.8047], ["Hf", 0.8306, 0.5156, 0.9306], ["O", 0.3195, 0.304, 0.7064], ["Ta", 0.3331, 0.6638, 0.9192], ["Ta", 0.2994, 0.3478, 0.8096], ["O", 0.7228, 0.8927, 0.6656], ["O", 0.5168, 0.2336, 0.7162], ["O", 0.0968, 0.3897, 0.7102], ["O", 0.3008, 0.0765, 0.8481], ["O", 0.514, 0.9786, 0.6684], ["O", 0.9974, 0.5353, 0.855]]}, "definitions": "The barrier for holes is the channel's valence edge less the insulator's, and that for electrons is the insulator's conduction edge less the channel's. By our own rule, the glass's valence edge passes over one filled level for every 20 anions, which in oxides usually puts it 0.2 to 0.7 eV under the highest, and with nitrogen can put it further. Its conduction edge passes over up to as many empty levels that are spread over fewer than ten atoms.", "run_times": ["r²SCAN and HSE06 on the channel's crystal (4 atoms): 11 s on 16 vCPUs (Intel Xeon).", "melt, quench and vibrations of the glass with PET-MAD, 6 runs (99 atoms): 2,014 to 2,420 s each on 4 vCPUs (AMD EPYC).", "r²SCAN relaxation of the glass in the DFT code, 6 runs (99 atoms): 110 to 450 s each on 16 vCPUs (AMD EPYC, Intel Xeon).", "levels of the glass in the DFT code, once with HSE06 and twice with dielectric-dependent PBE0, 6 runs (99 atoms): 310 to 580 s each on 16 vCPUs (AMD EPYC, Intel Xeon).", "melt and quench of the insulator on the channel with PET-MAD, 10 runs (276 atoms): 1,112 to 1,823 s each on 16 vCPUs (AMD EPYC, Intel Xeon).", "r²SCAN relaxation of the stack in the DFT code, 10 runs (366 atoms): 374 to 1,353 s each on 16 vCPUs (AMD EPYC, Intel Xeon)."]}